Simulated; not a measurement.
{"formula": "LaAuOSe", "space_group": "P4bm", "property": "spin–orbit splittings at the band edges", "method": {"name": "r²SCAN with spin–orbit coupling", "program": "dft", "known_error": "In our tests on 11 semiconductors with no atom heavier than tellurium, r²SCAN's split-off energies were typically 5% under the measured ones (in Carrier and Wei, arXiv:cond-mat/0403409), while its gaps are usually too narrow, and its spin splittings have had only one test against measurement (Sakano et al., arXiv:1205.3005)."}, "notes": ["The bands, and so the gap, were made self-consistent with spin–orbit coupling, with no atom moved.", "The remaining notes are on the crystal's structure and ground state.", "In our tests on compounds of Rh, Ir, Pd, Pt or Au with oxygen or a halogen, the gap in r²SCAN was typically 30 to 50% narrower than HSE06's, which may itself be too wide."], "structure": {"cell": {"a": 5.825, "c": 9.503}, "sites": [["La", "2a", 0, 0, 0], ["La", "2b", 0.5, 0, 0.2564], ["Au", "4c", 0.1766, 0.6766, 0.616], ["O", "4c", 0.249, 0.749, 0.1307], ["Se", "2a", 0, 0, 0.4321], ["Se", "2b", 0.5, 0, 0.8396]], "relaxed_in": "r²SCAN", "starting_structure": "a calculated one from the Open Quantum Materials Database"}, "values": {"r²SCAN_gap_without_the_coupling_eV": 1.51, "r²SCAN_gap_with_the_coupling_eV": 1.45, "valence_top_at": "Γ", "conduction_bottom_at": "Γ", "valence_spin_splitting_meV": 8, "valence_spin_splitting_coefficient_α_eV_Å": 0.18, "conduction_spin_splitting_meV": 0, "conduction_spin_splitting_coefficient_α_eV_Å": 0.16}, "ground_state": {"method": "r²SCAN", "program": "dft", "energy_above_hull_meV_per_atom": 81, "magnetic_order": "none"}, "notes_on_the_results": {"notes": ["Without the coupling, neither edge is a threefold level that lies clear of the other bands, so no split-off energy is given.", "Spins at the valence edge: the band's two branches lie 8.3 meV apart. The edge lies 0.022 Å⁻¹ from Γ, where time reversal makes them meet, and under 1 meV higher than the band there. Near Γ they part by 2αk, with a linear coefficient α of 0.18 eV Å across [0 0 1] and next to nothing along it. The two branches carry next to no spin. What they have is about 1% of a full spin, and its share on one axis, 50%, doesn't count.", "Spins at the conduction edge: the band's two branches lie within 1 meV of each other. Near Γ they part by 2αk, with a linear coefficient α of 0.16 eV Å across [0 0 1] and next to nothing along it. The spins circle round the point at right angles to k, in Rashba's pattern. Their component along any one axis makes up at most 50% of their squared length, with each direction of k weighted by its splitting squared. Rashba's pattern makes up 100% of the spins' squared length, with the same weights.", "The remaining notes are on the crystal's structure and ground state.", "The crystal lies 81 meV per atom above another structure of this formula, one from OQMD in space group Cmme."]}, "run_times": {"this_property": ["r²SCAN+SOC single point with band energies (16 atoms, 36 k-points, with a search for the band edges over many further k-points): 2.4 min on 16 vCPUs (Intel Xeon)."]}}